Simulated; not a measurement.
{"formula": "K4P2S6", "space_group": "P2_1/c", "property": "band gap", "method": {"name": "HSE06, without phonons or spin–orbit coupling, but for the values that name the coupling", "program": "our DFT code", "known_error": "In our tests on crystals other than halides to which it gave 4 to 6 eV, HSE06 missed 14 measured band gaps by 0.4 eV on average, nearly always too narrow, and 28 edges of absorption by as much, either way."}, "notes": ["HSE06's band edges were sought on its k-mesh, at points where the ground state's bands lie at or near their edges, and where its own levels pointed to a narrower gap. So a place that symmetry doesn't fix is usually taken from those bands, and is only rough.", "Coordinates of k are in the reciprocal axes of the conventional cell."], "values": {"band_gap_eV": 4.11, "gap_type": "indirect", "valence_top_at": "near k = (0.11, 0, −0.5)", "conduction_bottom_at": "near k = (0.01, 0, 0.31)", "least_direct_gap_eV": 4.14, "least_direct_gap_at": "near k = (0.01, 0, 0.31)", "band_gap_with_spin_orbit_eV": 4.11}, "structure": {"cell": {"a": 13.067, "b": 11.826, "c": 8.361, "beta": 91.32}, "sites": [["K", "4e", 0.0651, 0.1935, 0.3627], ["K", "4e", 0.2078, 0.6175, 0.7733], ["K", "4e", 0.3253, 0.57, 0.339], ["K", "4e", 0.4055, 0.236, 0.2266], ["P", "4e", 0.0709, 0.5032, 0.4245], ["P", "4e", 0.4279, 0.5329, 0.9377], ["S", "4e", 0.0319, 0.0515, 0.7038], ["S", "4e", 0.1094, 0.6699, 0.4295], ["S", "4e", 0.1781, 0.0962, 0.0362], ["S", "4e", 0.3126, 0.0719, 0.5015], ["S", "4e", 0.4079, 0.6928, 0.0204], ["S", "4e", 0.4536, 0.531, 0.6994]], "relaxed_in": "r²SCAN+rVV10", "starting_structure": "a calculated one from the Materials Project"}, "ground_state": {"method": "r²SCAN+rVV10", "program": "our DFT code", "energy_above_hull_meV_per_atom": 0, "band_gap_eV": 3.37, "magnetic_order": "none"}, "notes_on_the_results": {"notes": ["At their nearest, the two edges' k-points lie 0.15 Å⁻¹ apart.", "Spin–orbit coupling doesn't change the gap in r²SCAN on this structure, and so is taken not to change HSE06's.", "The remaining notes are on the crystal's structure and ground state.", "An estimate puts this formula's other structure higher. It rests on a stored DFT result in ABINIT's r²SCAN, shifted by a fit to the scale of our DFT code's r²SCAN+rVV10. Only the shift depends on a structure that a learned potential relaxed."]}, "run_times": {"this_property": ["Our DFT code, HSE06 single point with band energies (48 atoms, 4 k-points, bands at 9 k-points): 51 s on 32 vCPUs (AMD EPYC).", "Our DFT code, r²SCAN single point, 2 runs (48 atoms): 11 s (12 k-points) and 19 s (36 k-points) on 16 vCPUs (AMD EPYC).", "Our DFT code, r²SCAN single point with band energies, 3 runs (48 atoms, 12 k-points): from 23 s (bands at 27 k-points) to 46 s (bands at 57 k-points) on 16 vCPUs (AMD EPYC), summing to 1.7 min.", "Our DFT code, r²SCAN+SOC single point with band energies (48 atoms, 12 k-points, with a search for the band edges over many further k-points): 63 s on 16 vCPUs (AMD EPYC).", "Together these used 79 vCPU-minutes.", "Of these, the runs added for a study of the band edges with spin–orbit coupling (methods run: r²SCAN, r²SCAN+SOC) used 52 vCPU-minutes.", "A calculation may also rest on runs that weren't added for it."]}}